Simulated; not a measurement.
{"formula": "Ni2NbAl", "space_group": "Fm-3m", "property": "relaxed structure and ground state", "method": {"name": "PBE0", "program": "dft", "in_general": "The crystal is relaxed with density functional theory in a plane-wave PAW code, using PBE0, a hybrid functional with a quarter of exact exchange, with spin. DFT starts from a learned potential's guess (PET-MAD or PET-OMat) where that lies near the starting structure, and from the starting structure too where the guess goes far. A few collinear magnetic orders are tried wherever a moment survives, and the relaxation keeps the starting symmetry unless such an order lowers it. All this is at 0 K, for perfectly ordered crystals, without zero-point energy, spin–orbit coupling, a Hubbard U or long-range dispersion forces. Here r²SCAN relaxes each crystal first and searches its magnetic orders. PBE0 then relaxes it again on a coarser k-mesh, and its energy is corrected to the usual mesh by the change that r²SCAN shows between the two. In HSE06, where we tested it, that leaves an error of about 2 meV per atom in an insulator, and up to 20 in a metal. Where both functionals give a crystal no moments and a gap of over 0.15 eV, and r²SCAN shows that the coarser mesh displaces its structure, that is corrected in the same way.", "caveats": ["Elemental Ni's magnetic order and energy are in doubt, since its d orbitals have several states. In our tests in HSE06, a ferromagnet of lower symmetry lay 0.05 eV per atom below the cubic one that was compared."]}, "notes": ["PBE0 began from r²SCAN's result, and ran on a coarser k-mesh. Its energy is corrected to the usual mesh by the change that r²SCAN shows between the two, which in a metal leaves it uncertain by 5 to 20 meV per atom.", "Elemental Ni's magnetic order and energy are in doubt, since its d orbitals have several states. In our tests in HSE06, a ferromagnet of lower symmetry lay 0.05 eV per atom below the cubic one that was compared."], "structure": {"cell": {"a": 5.937}, "sites": [["Ni", "8c", 0.25, 0.25, 0.25], ["Nb", "4a", 0, 0, 0], ["Al", "4b", 0.5, 0.5, 0.5]], "relaxed_in": "PBE0", "starting_structure": "a calculated one from the Materials Project", "before_relaxation": {"space_group": "Fm-3m", "cell": {"a": 5.961}, "sites": [["Ni", "8c", 0.25, 0.25, 0.25], ["Nb", "4a", 0, 0, 0], ["Al", "4b", 0.5, 0.5, 0.5]]}}, "values": {"volume_Å3_per_atom": 13.08, "density_g_per_cm3": 7.53, "formation_energy_eV_per_atom": -0.473, "band_gap_eV": 0.0, "magnetic_order": "none"}, "notes_on_the_results": {"notes": ["Relaxed Ni₂NbAl: space group Fm-3m, 4 atoms in the primitive cell, 13.08 Å³ per atom, 7.53 g/cm³", "Neighbours: Ni has 4 Al at 2.57 Å, 4 Nb at 2.57 Å and 6 Ni at 2.97 Å. Nb has 8 Ni at 2.57 Å and 6 Al at 2.97 Å. Al has 8 Ni at 2.57 Å and 6 Nb at 2.97 Å.", "Formation energy: −0.473 eV per atom, from fcc Ni (space group Fm-3m, antiferromagnetic in the lowest state that our search found in PBE0, unlike the real metal), bcc Nb (space group Im-3m) and fcc Al (space group Fm-3m).", "Magnetism: no moments. No lower state with moments came from a search in r²SCAN, or from a start with high spins in PBE0.", "r²SCAN had relaxed the crystal to 13.15 Å³ per atom.", "Band gap (PBE0): none, so it is a metal."]}, "run_times": {"this_calculation": ["r²SCAN single point, 18 runs: from 2 s (4 atoms, 9×9×9 k-mesh, light settings) to 15 s (8 atoms, 432 k-points, spin-polarised, light settings) on 4 vCPUs (AMD EPYC), summing to 99 s.", "r²SCAN relaxation, 2 runs (4 atoms): 4 s (9×9×9 k-mesh, 4 steps) and 7 s (16×16×16 k-mesh, 5 steps) on 4 vCPUs (AMD EPYC).", "PBE0 single point, 3 runs (4 atoms, 432 k-points): from 39 s to 2.0 min (spin-polarised) on 16 vCPUs, summing to 4.5 min.", "PBE0 relaxation (4 atoms, 432 k-points, 4 steps): 52 s on 16 vCPUs (AMD EPYC).", "Together these used 93 vCPU-minutes."]}}